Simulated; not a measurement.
{"formula": "Sr3Ta4O12F2", "space_group": "R-3m", "property": "effective masses", "method": {"name": "r²SCAN without spin–orbit coupling or phonons, as the bare bands' conductivity masses, averaged over each edge's carriers at 300 K", "program": "The DFT code and BoltzTraP2 26.3.1", "known_error": "In our tests against HSE06 with spin–orbit coupling, r²SCAN's mean masses were 8% off for the electrons of 12 semiconductors and 13% off for the holes of nine, which were mostly too light."}, "notes": ["A carrier's mass is the harmonic mean over directions.", "The distance to the next band is the least at one k-point, among the states within 0.1 eV of the edge.", "Spin–orbit coupling on its heavy atoms can change the masses markedly.", "Values are capped at 50 mₑ. A heavier mass is only rough, and the interpolation's noise can make it far too light.", "Coordinates of k are in the reciprocal axes of the conventional cell.", "The remaining notes are on the crystal's structure and ground state.", "In a wide-gap oxide of Ti, V, Nb, Ta, Mo or W, the gap in r²SCAN is typically 0 to 15% below the measured edge of absorption, by our tests."], "values": {"electron_mass_mₑ": 0.89, "electron_masses_by_direction_mₑ": {"in the ab plane": 1.1, "along c": 0.68}, "electron_density_of_states_mass_mₑ": 1.3, "effective_density_of_conduction_states_at_300_K_per_cm3": 3.8e+19, "conduction_bottom_at": "Γ", "distance_to_the_next_conduction_band_eV": 0.0, "hole_mass_mₑ": 3.0, "hole_masses_by_direction_mₑ": {"in the ab plane": 2.0, "along c": "over 50"}, "hole_density_of_states_mass_mₑ": 8.9, "effective_density_of_valence_states_at_300_K_per_cm3": 6.7e+20, "valence_top_at": "near k = (0.34, 0.34, 0)", "distance_to_the_next_valence_band_eV": 0.07}, "structure": {"cell": {"a": 7.529, "c": 18.01}, "sites": [["Sr", "9d", 0.5, 0, 0.5], ["Ta", "3b", 0, 0, 0.5], ["Ta", "9e", 0.5, 0, 0], ["O", "18h", 0.121, 0.879, 0.6892], ["O", "18h", 0.1277, 0.8723, 0.4404], ["F", "6c", 0, 0, 0.1238]], "relaxed_in": "r²SCAN", "starting_structure": "a calculated one from the Materials Project"}, "ground_state": {"method": "r²SCAN", "program": "dft", "energy_above_hull_meV_per_atom": 23, "magnetic_order": "none"}, "notes_on_the_results": {"notes": ["Two bands meet at the conduction bottom.", "Holes, whose edge lies at a point near k = (0.34, 0.34, 0): 1.98 mₑ in the ab plane and 290 along c, with a harmonic mean of 2.97. Their density-of-states mass, with all bands and valleys, is 8.92 mₑ. At the edge's own wavevector, the next band lies 0.37 eV lower. Among the states within 0.1 eV of the edge, that vertical distance falls to about 0.07 eV."]}, "run_times": {"this_property": ["r²SCAN single point with band energies (21 atoms, 3×3×3 k-mesh, bands at 32 k-points): 18 s on 4 vCPUs (AMD EPYC).", "r²SCAN single point with band energies, 4 runs (21 atoms, 3×3×3 k-mesh): from 17 s (bands at 192 k-points) to 23 s (bands at 320 k-points) on 16 vCPUs (AMD EPYC), summing to 79 s.", "BoltzTraP2, band interpolation and Boltzmann transport (21 atoms, 8 bands, 446 irreducible k-points): 7 s on 4 vCPUs (AMD EPYC).", "Together these used 23 vCPU-minutes."]}}